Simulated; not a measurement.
{"formula": "Ba3Zn8Al3", "space_group": "Immm", "property": "relaxed structure and formation energy", "method": {"name": "r²SCAN", "program": "dft", "known_error": "On alloys and other crystals with few anions or none in our tests, it missed measured formation enthalpies by 0.05 eV per atom and volumes by 1.5% on average. Its competing phases and elements may have used any of our builds. Put on one zero, their energies agreed within 0.13 meV per atom in nine of ten, but about one magnetic run in fifty ended in another state."}, "notes": ["A learned potential took the relaxation's first steps, and DFT finished it. No distortion of lower symmetry was looked for, except any that an order of spins or orbitals brings, so the crystal may be unstable against one.", "The hull is built from a list of measured and predicted phases of these elements, in the same method. Most of those were relaxed by a learned potential and then loosely by DFT, which in a few left the potential's cell as it was.", "The states at the Fermi level are averaged over about 0.1 eV.", "A label such as Ba1 counts that element's sites, in the structure's order.", "The formation energy is relative to bcc Ba, hcp Zn and fcc Al.", "Our list of phases has no other structure of this formula, so none was compared."], "structure": {"cell": {"a": 4.328, "b": 11.278, "c": 12.905}, "sites": [["Ba", "2a", 0, 0, 0], ["Ba", "4i", 0, 0, 0.2824], ["Zn", "8l", 0, 0.2941, 0.1164], ["Zn", "8l", 0, 0.3059, 0.3218], ["Al", "2d", 0.5, 0, 0.5], ["Al", "4h", 0, 0.1864, 0.5]], "relaxed_in": "r²SCAN", "before_relaxation": {"source": "a calculated one from the Alexandria database", "space_group": "Immm", "cell": {"a": 4.42, "b": 11.114, "c": 13.193}, "sites": [["Ba", "2a", 0, 0, 0], ["Ba", "4i", 0, 0, 0.2876], ["Zn", "8l", 0, 0.2908, 0.118], ["Zn", "8l", 0, 0.3171, 0.3275], ["Al", "2d", 0.5, 0, 0.5], ["Al", "4h", 0, 0.1857, 0.5]]}}, "values": {"formation_energy_eV_per_atom": -0.198, "energy_above_hull_meV_per_atom": 80, "cohesive_energy_eV_per_atom": 2.25, "band_gap_eV": 0.0, "states_at_fermi_level_per_eV_per_atom": 0.46, "unenhanced_sommerfeld_coefficient_mJ_per_K2_per_mol_of_atoms": 1.08, "density_g_per_cm3": 5.36, "volume_Å3_per_atom": 22.5, "magnetic_order": "none", "dimensions_of_bonding": 3, "is_polar": false, "nearest_neighbours_Å": {"Zn–Zn": 2.57, "Zn–Al": 2.64, "Ba–Zn": 3.36}, "neighbours": {"Ba1": "12 Zn (4 at 3.64 and 8 at 3.84 Å), 4 Ba (2 at 3.64 and 2 at 4.33 Å) and 4 Al at 4.15 Å", "Ba2": "10 Zn (4 at 3.36, 4 at 3.43 and 2 at 3.49 Å), 4 Al (2 at 3.51 and 2 at 3.55 Å) and 1 Ba at 3.64 Å", "Zn1": "4 Zn (2 at 2.57, 1 at 2.65 and 1 at 3.00 Å), 3 Al (2 at 2.64 and 1 at 2.77 Å) and 3 Ba (2 at 3.43 and 1 at 3.64 Å)", "Zn2": "5 Zn (2 at 2.57, 1 at 2.65 and 2 at 3.12 Å), 1 Al at 2.67 Å and 5 Ba (2 at 3.36, 1 at 3.49 and 2 at 3.84 Å)", "Al1": "4 Zn at 2.77 Å, 4 Al at 3.02 Å and 4 Ba at 3.55 Å", "Al2": "6 Zn (4 at 2.64 and 2 at 2.67 Å), 2 Al at 3.02 Å and 2 Ba at 3.51 Å"}, "lowest_mixture_of_other_formulas": [{"formula": "Ba2Zn9Al", "space_group": "C2", "share_of_atoms": 0.742, "formation_energy_eV_per_atom": -0.272, "structure_is_from": "our own calculations"}, {"formula": "Ba7Al10", "space_group": "R-3m", "share_of_atoms": 0.184, "formation_energy_eV_per_atom": -0.299, "structure_is_from": "the Materials Project"}, {"formula": "BaZnAl3", "space_group": "I4mm", "share_of_atoms": 0.073, "formation_energy_eV_per_atom": -0.29, "structure_is_by_analogy": true}], "energy_above_that_mixture_meV_per_atom": 80}, "notes_on_the_results": {"notes": ["No lower state came from starting with parallel spins."]}, "run_times": {"relaxation_and_ground_state": ["The learned potential PET-MAD, first guess at the structure, which DFT may not use (14 atoms): 12 s on 4 vCPUs (Intel Xeon).", "r²SCAN single point, 4 runs (14 atoms): from 15 s (96 k-points, light settings) to 43 s (40 k-points, spin-polarised) on 4 vCPUs (Intel Xeon), summing to 2.1 min.", "r²SCAN single point (14 atoms, 288 k-points): 7 s on 16 vCPUs (Intel Xeon).", "r²SCAN relaxation, 2 runs (14 atoms): 19 s (288 k-points, 4 steps) and 20 s (135 k-points, 6 steps) on 16 vCPUs (Intel Xeon).", "r²SCAN single point with band energies (14 atoms, 135 k-points, bands at 126 k-points): 16 s on 16 vCPUs (Intel Xeon).", "Together these used 26 vCPU-minutes."]}}